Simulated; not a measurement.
{"case": "Mg in place of Ge or Si at the interface of Si₀.₅Ge₀.₅ on Ge(001)", "method": "The results below are calculated by density functional theory, and not measured. Each follows the name of its functional. The learned potential PET-MAD relaxed 181 starting structures. From its lowest and displacements of the best, r²SCAN in our DFT code (PAW, 500 eV, Gaussian smearing of 0.1 eV) relaxed 31 to 0.02 eV/Å on a shifted 3×3 k-mesh, and gave the listed sites' values on 7×7. The cell keeps the clean superlattice's size. HSE06, also in our DFT code, ran on the whole cell at r²SCAN's structures. Its value is its difference from r²SCAN on 3×3, added to r²SCAN's. Taking that on 2×2 instead moves the energies and shifts that are given by up to 0.03 eV. For 3 of HSE06's sites our DFT code warned that a state with a gap or unpaired electrons might lie lower, which wasn't pursued. Band edges are the bulk crystal's in the same functional, placed in the cell by the potential at its atoms. For the lower density, only each region's lowest site, and any undistorted rival of a distorted one, were relaxed again by r²SCAN in a wider cell, with spin where they had it and values on 4×4. The meshes leave a change of under about 0.03 eV between the densities unresolved. A site has spin only where a moment is given. Nothing has spin–orbit coupling.", "check_against_measurements": "Eight partition energies, of B, P and As between Si or Ge and SiGe and of Be and Zn at junctions on GaAs and InP, were compared with values worked out from measured concentrations, after scaling to the measured alloy where that differed. r²SCAN had the preferred side right in all eight and missed them by 0.05 eV (root mean square), and HSE06 by 0.07 eV, against 0.12 eV for guessing no preference. Arsenic was tested only against Ge, and the values on Si are means over two ordered alloys, of which that with 25% Ge gave P no preference. No measurement tested the segregation energies to the interface itself, the shifts, the offsets, any interstitial, any other dopant or host, or any other sort of junction.", "numerical_checks": "In 13 cases at such junctions, r²SCAN single points in VASP came within 0.02 eV of our DFT code's for one segregation energy each and any shift, and a finer k-mesh moved those by up to 0.02 eV. A longer search found no lower site for that energy. In eight more, with Li, Na, Cu, Br, Tl, Pb, Sc and Cd, r²SCAN in VASP came within 0.03 eV.", "limits": "This is one ordered interface at 0 K, with one dopant atom in each cell. It has no steps, dislocations, vacancies, clusters or second phases, which can dominate a real sample, and nothing tests whether so much of the dopant would dissolve.", "interface": "Calculated figures here are r²SCAN's, unless another method is named. The cell is a coherent (001) superlattice of 28 Å of Ge and 27 Å of Si₀.₅Ge₀.₅, in the diamond structure, at r²SCAN's lattice constant of Ge (a = 5.676 Å). The Si₀.₅Ge₀.₅ is stretched by 2.3% in the plane. The Si₀.₅Ge₀.₅ is an ordered stand-in for the random alloy, in which every atom has two Ge and two Si neighbours. In r²SCAN the clean cell has a gap of only 0.28 eV on a k-mesh through Γ, so a small shift of the bands can move charge between the layers. The atoms and the period were relaxed in r²SCAN from the ideal lattice's sites. No intermixed or stepped interface was tried, and there are no dislocations.", "definitions": "The segregation energy is that of the cell with Mg on the lowest site found at the interface, less that with it on the lowest found in one side's interior, both in place of Ge or Si. It is negative where the dopant prefers the interface, which reaches from about 3.7 Å under the boundary to 2.7 Å over it. The boundary is the height at which Ge, below, meets Si₀.₅Ge₀.₅. The energies in sites count from that lowest site at the interface. Every cell is neutral and has one dopant, so in an interior too the dopants form a sheet. Its carriers can pass to the other side, 1 to 2 nm away, so that reference isn't a bulk crystal's at a set Fermi level. The shift is the rise that the dopant gives to the bands of Si₀.₅Ge₀.₅ against those of Ge, from the electrostatic potential at each side's deep atoms, followed along its slope to the boundary. Only one of the cell's two interfaces is doped. An offset is the edge of Si₀.₅Ge₀.₅ less that of Ge. Mg was also tried as an interstitial, with DFT only where the potential put that near the lowest. Sites that replace different atoms are compared at the chemical potentials that the crystals Ge and SiGe set.", "warnings": ["The alloy is one ordered arrangement. In r²SCAN two such alloys on Si departed from a steady trend with Ge by about 0.1 eV in the conduction offset and 0.06 eV in donors' energies, so smaller values needn't have a random alloy's sign."], "dopant_density_in_1e14_per_cm2": 1.55, "segregation_energy_eV": {"from the interior of Ge": {"r2SCAN": 0.03, "HSE06": 0.03}, "from the interior of Si₀.₅Ge₀.₅": {"r2SCAN": -0.41, "HSE06": -0.39}}, "band_offset_shift_eV": {"r2SCAN": null, "HSE06": null}, "lowest_site_at_the_interface": {"relaxed_in": "r2SCAN", "place": "the third atomic layer of Ge", "sort": "in place of Ge", "height_over_the_boundary_A": -3.5, "neighbours": "4 Ge at 2.58 to 2.59 Å", "replaces_atom": 71}, "partition_energy_eV": {"inside Si₀.₅Ge₀.₅ less inside Ge": {"r2SCAN": 0.44, "HSE06": 0.42}}, "band_offsets_eV": {"r2SCAN": {"clean": {"valence": -0.09, "conduction": -0.13}}, "HSE06": {"clean": {"valence": -0.11, "conduction": -0.23}}}, "at_a_lower_density_in_r2SCAN": {"dopant_density_in_1e14_per_cm2": 0.78, "segregation_energy_eV": {"from the interior of Ge": 0.06, "from the interior of Si₀.₅Ge₀.₅": -0.4}, "band_offset_shift_eV": null, "neighbours_at_the_interface": "4 Ge at 2.55 Å"}, "sites": [{"relaxed_in": "r2SCAN", "place": "the interior of Ge", "sort": "in place of Ge", "height_over_the_boundary_A": -14.9, "neighbours": "4 Ge at 2.58 Å", "replaces_atom": 37, "counts_as_the_interface": false, "energy_eV": {"r2SCAN": -0.03, "HSE06": -0.03}}, {"relaxed_in": "r2SCAN", "place": "the sixth atomic layer of Ge", "sort": "in place of Ge", "height_over_the_boundary_A": -7.8, "neighbours": "4 Ge at 2.57 to 2.58 Å", "replaces_atom": 57, "counts_as_the_interface": false, "energy_eV": {"r2SCAN": -0.02}}, {"relaxed_in": "r2SCAN", "place": "the third atomic layer of Ge", "sort": "in place of Ge", "height_over_the_boundary_A": -3.5, "neighbours": "4 Ge at 2.58 to 2.59 Å", "replaces_atom": 71, "counts_as_the_interface": true, "energy_eV": {"r2SCAN": 0.0, "HSE06": 0.0}, "band_offset_shift_eV": {"r2SCAN": null, "HSE06": null}}, {"relaxed_in": "r2SCAN", "place": "the second atomic layer of Ge", "sort": "in place of Ge", "height_over_the_boundary_A": -2.1, "neighbours": "4 Ge at 2.57 to 2.60 Å", "replaces_atom": 75, "counts_as_the_interface": true, "energy_eV": {"r2SCAN": 0.01, "HSE06": 0.01}, "band_offset_shift_eV": {"r2SCAN": null, "HSE06": null}}, {"relaxed_in": "r2SCAN", "place": "the first atomic layer of Ge", "sort": "in place of Ge", "height_over_the_boundary_A": -0.7, "neighbours": "1 Si at 2.57 Å and 3 Ge at 2.57 to 2.61 Å", "replaces_atom": 77, "counts_as_the_interface": true, "energy_eV": {"r2SCAN": 0.18}, "band_offset_shift_eV": {"r2SCAN": null}}, {"relaxed_in": "r2SCAN", "place": "the first atomic layer of Si₀.₅Ge₀.₅", "sort": "in place of Si", "height_over_the_boundary_A": 0.7, "neighbours": "1 Si at 2.57 Å and 3 Ge at 2.57 to 2.61 Å", "replaces_atom": 83, "counts_as_the_interface": true, "energy_eV": {"r2SCAN": 0.2}, "band_offset_shift_eV": {"r2SCAN": null}}, {"relaxed_in": "r2SCAN", "place": "the interior of Si₀.₅Ge₀.₅", "sort": "in place of Si", "height_over_the_boundary_A": 13.0, "neighbours": "2 Si at 2.58 to 2.59 Å and 2 Ge at 2.60 to 2.61 Å", "replaces_atom": 119, "counts_as_the_interface": false, "energy_eV": {"r2SCAN": 0.41, "HSE06": 0.39}}, {"relaxed_in": "r2SCAN", "place": "the interior of Si₀.₅Ge₀.₅", "sort": "in place of Ge", "height_over_the_boundary_A": 13.0, "neighbours": "2 Si at 2.58 Å and 2 Ge at 2.59 Å", "replaces_atom": 117, "counts_as_the_interface": false, "energy_eV": {"r2SCAN": 0.46}}], "change_in_an_electrons_potential_energy": {"about": "In r²SCAN, with the dopant on that lowest site: the median over the other atoms in slices of 4 Å, against the deep atoms of Ge.", "height_over_the_boundary_A": [-26, -22, -18, -13, -10, -6, -2, 2, 6, 10, 14, 18, 23, 26], "eV": [-0.04, -0.04, -0.04, -0.01, 0.04, 0.12, 0.16, 0.1, 0.06, 0.03, 0.0, -0.01, -0.03, -0.03]}, "why_null": ["For r²SCAN's shift, HSE06's shift, the lower density's shift and a shift in sites: the doped cell has a partly filled band or bent bands, so that the shift depends on where it's read."], "structures": {"about": "Cartesian positions in Å, both relaxed in r²SCAN. The doped one has the lowest site at the interface, and began from PET-MAD's relaxed structure. Atoms count from 1.", "cell": [[8.0271, 0.0, 0.0], [0.0, 8.0271, 0.0], [0.0, 0.0, 55.6562]], "boundary_z": 28.35, "clean": ["Ge 0.008 -0.032 0.708", "Ge 4.022 3.981 0.708", "Ge 4.005 0.029 0.694", "Ge -0.008 4.042 0.694", "Ge 2.010 0.008 2.128", "Ge 6.024 4.022 2.128", "Ge 6.017 -0.009 2.113", "Ge 2.004 4.005 2.113", "Ge 1.998 2.010 3.546", "Ge 6.011 6.024 3.546", "Ge 2.015 6.017 3.530", "Ge 6.029 2.003 3.531", "Ge 4.017 2.008 4.949", "Ge 0.003 6.022 4.949", "Ge 4.010 6.019 4.964", "Ge -0.004 2.006 4.964", "Ge 0.001 -0.003 6.376", "Ge 4.015 4.010 6.376", "Ge 4.012 0.004 6.374", "Ge -0.001 4.017 6.374", "Ge 2.007 0.002 7.794", "Ge 6.021 4.015 7.794", "Ge 6.020 -0.001 7.792", "Ge 2.006 4.013 7.792", "Ge 2.006 2.008 9.213", "Ge 6.019 6.021 9.213", "Ge 2.008 6.020 9.210", "Ge 6.022 2.007 9.210", "Ge 4.015 2.008 10.629", "Ge 0.001 6.021 10.629", "Ge 4.013 6.021 10.631", "Ge 0.000 2.008 10.631", "Ge 0.000 0.001 12.048", "Ge 4.014 4.014 12.048", "Ge 4.014 0.002 12.049", "Ge 0.001 4.015 12.049", "Ge 2.007 0.002 13.467", "Ge 6.021 4.015 13.467", "Ge 6.021 0.001 13.467", "Ge 2.008 4.015 13.467", "Ge 2.007 2.008 14.886", "Ge 6.021 6.022 14.885", "Ge 2.008 6.022 14.885", "Ge 6.021 2.008 14.885", "Ge 4.014 2.008 16.304", "Ge 0.001 6.021 16.304", "Ge 4.014 6.022 16.304", "Ge 0.001 2.009 16.304", "Ge 0.000 0.002 17.721", "Ge 4.014 4.016 17.721", "Ge 4.015 0.002 17.723", "Ge 0.001 4.015 17.724", "Ge 2.006 0.002 19.140", "Ge 6.019 4.015 19.140", "Ge 6.023 0.002 19.142", "Ge 2.009 4.016 19.142", "Ge 2.008 2.008 20.558", "Ge 6.022 6.021 20.558", "Ge 2.007 6.023 20.560", "Ge 6.021 2.010 20.560", "Ge 4.013 2.005 21.979", "Ge 0.000 6.018 21.978", "Ge 4.016 6.025 21.976", "Ge 0.002 2.012 21.976", "Ge -0.003 0.003 23.388", "Ge 4.011 4.016 23.388", "Ge 4.018 0.000 23.404", "Ge 0.004 4.013 23.403", "Ge 1.999 -0.002 24.807", "Ge 6.013 4.011 24.807", "Ge 6.030 0.005 24.822", "Ge 2.016 4.018 24.821", "Ge 2.011 2.000 26.224", "Ge 6.025 6.013 26.224", "Ge 2.005 6.030 26.239", "Ge 6.018 2.016 26.239", "Ge 4.007 1.978 27.658", "Ge -0.007 5.991 27.659", "Ge 4.023 6.053 27.644", "Ge 0.010 2.039 27.644", "Ge -0.031 0.010 29.034", "Ge 3.982 4.023 29.034", "Si 4.040 -0.006 29.048", "Si 0.026 4.007 29.048", "Ge 2.024 -0.031 30.397", "Ge 6.037 3.982 30.397", "Si 6.000 0.026 30.411", "Si 1.986 4.040 30.411", "Ge 2.036 2.024 31.762", "Ge 6.049 6.037 31.763", "Si 1.978 6.001 31.776", "Si 5.992 1.987 31.776", "Si 4.031 1.984 33.140", "Si 0.017 5.998 33.140", "Ge 3.994 6.042 33.127", "Ge -0.020 2.029 33.127", "Ge -0.025 -0.020 34.498", "Ge 3.989 3.993 34.498", "Si 4.034 0.017 34.499", "Si 0.020 4.031 34.499", "Ge 2.027 -0.025 35.862", "Ge 6.040 3.989 35.862", "Si 5.998 0.020 35.864", "Si 1.985 4.033 35.864", "Ge 2.028 2.027 37.227", "Ge 6.042 6.040 37.227", "Si 1.984 5.998 37.229", "Si 5.997 1.986 37.229", "Si 4.032 1.985 38.594", "Si 0.019 5.999 38.593", "Ge 3.991 6.041 38.592", "Ge -0.023 2.028 38.591", "Ge -0.024 -0.022 39.957", "Ge 3.990 3.991 39.958", "Si 4.032 0.019 39.957", "Si 0.019 4.033 39.957", "Ge 2.026 -0.023 41.322", "Ge 6.041 3.991 41.322", "Si 5.998 0.020 41.322", "Si 1.984 4.034 41.322", "Ge 2.027 2.028 42.687", "Ge 6.040 6.042 42.687", "Si 1.984 5.999 42.687", "Si 5.998 1.985 42.686", "Si 4.032 1.986 44.051", "Si 0.019 5.999 44.052", "Ge 3.990 6.041 44.051", "Ge -0.024 2.028 44.051", "Ge -0.023 -0.023 45.417", "Ge 3.990 3.991 45.417", "Si 4.032 0.020 45.415", "Si 0.018 4.034 45.415", "Ge 2.028 -0.022 46.781", "Ge 6.041 3.992 46.782", "Si 5.997 0.020 46.780", "Si 1.983 4.034 46.780", "Ge 2.026 2.029 48.146", "Ge 6.039 6.043 48.146", "Si 1.984 5.998 48.144", "Si 5.998 1.985 48.144", "Si 4.033 1.988 49.509", "Si 0.019 6.002 49.509", "Ge 3.988 6.038 49.511", "Ge -0.025 2.025 49.510", "Ge -0.021 -0.023 50.881", "Ge 3.993 3.990 50.882", "Si 4.030 0.021 50.868", "Si 0.016 4.034 50.868", "Ge 2.034 -0.018 52.246", "Ge 6.048 3.996 52.246", "Si 5.991 0.019 52.233", "Si 1.977 4.032 52.233", "Ge 2.022 2.038 53.612", "Ge 6.037 6.051 53.611", "Si 1.986 5.993 53.598", "Si 5.999 1.980 53.598", "Si 4.039 2.013 54.960", "Si 0.026 6.026 54.961", "Ge 3.981 6.011 54.974", "Ge -0.033 1.997 54.974"], "doped": ["Ge -0.007 -0.047 0.731", "Ge 4.007 3.967 0.731", "Ge 3.990 0.015 0.716", "Ge -0.024 4.028 0.716", "Ge 1.995 -0.007 2.147", "Ge 6.008 4.006 2.147", "Ge 6.001 -0.024 2.131", "Ge 1.988 3.989 2.132", "Ge 1.980 1.994 3.562", "Ge 5.994 6.009 3.561", "Ge 1.998 6.001 3.546", "Ge 6.011 1.987 3.546", "Ge 4.000 1.991 4.960", "Ge -0.015 6.005 4.960", "Ge 3.993 6.003 4.976", "Ge -0.022 1.988 4.976", "Ge -0.019 -0.021 6.386", "Ge 3.996 3.993 6.384", "Ge 3.993 -0.013 6.383", "Ge -0.022 4.000 6.382", "Ge 1.988 -0.017 7.800", "Ge 6.001 3.997 7.801", "Ge 6.000 -0.019 7.800", "Ge 1.986 3.994 7.795", "Ge 1.984 1.991 9.214", "Ge 5.997 6.002 9.218", "Ge 1.987 6.000 9.212", "Ge 6.000 1.989 9.215", "Ge 3.990 1.989 10.629", "Ge -0.019 5.999 10.629", "Ge 3.989 5.999 10.631", "Ge -0.020 1.989 10.631", "Ge -0.019 -0.020 12.042", "Ge 3.989 3.993 12.049", "Ge 3.986 -0.019 12.041", "Ge -0.021 3.994 12.049", "Ge 1.983 -0.022 13.464", "Ge 5.997 3.992 13.463", "Ge 5.997 -0.022 13.446", "Ge 1.984 3.992 13.469", "Ge 1.983 1.982 14.884", "Ge 5.996 6.007 14.867", "Ge 1.984 6.001 14.884", "Ge 5.997 1.976 14.867", "Ge 3.998 1.975 16.291", "Ge -0.032 6.004 16.291", "Ge 3.999 6.004 16.291", "Ge -0.032 1.975 16.291", "Ge -0.029 -0.024 17.720", "Ge 4.013 3.989 17.688", "Ge 3.998 -0.024 17.722", "Ge -0.045 3.989 17.688", "Ge 1.983 -0.025 19.138", "Ge 5.997 3.988 19.143", "Ge 5.999 -0.024 19.158", "Ge 1.984 3.989 19.054", "Ge 1.986 2.023 20.496", "Ge 5.999 5.990 20.573", "Ge 1.985 5.954 20.497", "Ge 5.998 1.988 20.576", "Ge 3.954 1.991 21.970", "Ge 0.014 5.980 21.968", "Ge 3.956 5.987 21.967", "Ge 0.016 1.997 21.968", "Ge 0.063 -0.026 23.316", "Ge 3.992 3.991 23.420", "Ge 3.914 -0.027 23.332", "Ge -0.008 3.989 23.434", "Ge 1.977 -0.022 24.862", "Ge 5.999 3.992 24.858", "Mg 6.007 -0.004 24.856", "Ge 2.001 3.998 24.867", "Ge 2.000 1.989 26.292", "Ge 6.021 5.931 26.366", "Ge 1.994 6.002 26.305", "Ge 6.013 2.065 26.389", "Ge 3.992 1.997 27.755", "Ge -0.010 5.943 27.758", "Ge 4.010 6.008 27.736", "Ge 0.007 2.061 27.746", "Ge -0.037 -0.004 29.105", "Ge 3.934 4.012 29.172", "Si 4.026 -0.020 29.120", "Si 0.051 3.995 29.191", "Ge 2.013 -0.045 30.478", "Ge 6.024 3.971 30.484", "Si 5.990 0.015 30.482", "Si 1.975 4.029 30.569", "Ge 2.026 1.994 31.872", "Ge 6.038 6.032 31.846", "Si 1.968 6.006 31.888", "Si 5.981 1.971 31.859", "Si 4.026 1.967 33.232", "Si 0.001 5.995 33.233", "Ge 3.990 6.040 33.221", "Ge -0.036 2.011 33.218", "Ge -0.042 -0.030 34.592", "Ge 3.981 3.983 34.579", "Si 4.029 0.007 34.595", "Si 0.007 4.020 34.581", "Ge 2.015 -0.035 35.945", "Ge 6.029 3.978 35.944", "Si 5.987 0.010 35.959", "Si 1.974 4.023 35.941", "Ge 2.017 2.018 37.304", "Ge 6.031 6.027 37.309", "Si 1.973 5.987 37.305", "Si 5.986 1.978 37.312", "Si 4.020 1.976 38.669", "Si 0.009 5.986 38.669", "Ge 3.978 6.029 38.667", "Ge -0.032 2.018 38.668", "Ge -0.034 -0.034 40.027", "Ge 3.977 3.980 40.030", "Si 4.020 0.008 40.028", "Si 0.009 4.022 40.030", "Ge 2.015 -0.034 41.389", "Ge 6.029 3.979 41.389", "Si 5.986 0.008 41.388", "Si 1.973 4.022 41.392", "Ge 2.015 2.016 42.751", "Ge 6.028 6.030 42.750", "Si 1.972 5.988 42.751", "Si 5.986 1.973 42.750", "Si 4.020 1.974 44.111", "Si 0.006 5.988 44.111", "Ge 3.978 6.029 44.111", "Ge -0.036 2.015 44.111", "Ge -0.036 -0.035 45.472", "Ge 3.978 3.979 45.472", "Si 4.020 0.008 45.471", "Si 0.006 4.021 45.470", "Ge 2.015 -0.034 46.833", "Ge 6.029 3.979 46.833", "Si 5.984 0.007 46.831", "Si 1.971 4.021 46.831", "Ge 2.013 2.017 48.193", "Ge 6.026 6.030 48.193", "Si 1.971 5.986 48.191", "Si 5.985 1.973 48.192", "Si 4.020 1.975 49.552", "Si 0.006 5.989 49.552", "Ge 3.975 6.026 49.553", "Ge -0.038 2.012 49.553", "Ge -0.034 -0.036 50.920", "Ge 3.979 3.977 50.920", "Si 4.016 0.008 50.907", "Si 0.002 4.022 50.907", "Ge 2.021 -0.031 52.281", "Ge 6.034 3.982 52.281", "Si 5.977 0.005 52.267", "Si 1.963 4.019 52.267", "Ge 2.008 2.024 53.642", "Ge 6.022 6.037 53.642", "Si 1.971 5.979 53.628", "Si 5.985 1.966 53.628", "Si 4.025 1.999 54.987", "Si 0.011 6.013 54.987", "Ge 3.967 5.996 55.001", "Ge -0.047 1.983 55.001"]}, "run_times": ["r²SCAN relaxation in our DFT code, 32 runs (160 to 161 atoms): 175 to 639 s each on 16 vCPUs (AMD EPYC, Intel Xeon).", "search of the dopant's sites with the learned potential PET-MAD (160 atoms): 426 s on 16 vCPUs (AMD EPYC).", "r²SCAN single point in our DFT code, 12 runs (2 to 160 atoms): 6 to 183 s each on 16 vCPUs (AMD EPYC).", "r²SCAN single point in our DFT code, 17 runs (160 atoms): 166 to 289 s each on 32 vCPUs (AMD EPYC).", "r²SCAN relaxation in our DFT code, 12 runs (160 to 320 atoms): 155 to 617 s each on 32 vCPUs (AMD EPYC).", "r²SCAN single point in our DFT code, 12 runs (160 to 320 atoms): 321 to 1,028 s each on 60 vCPUs (Intel Xeon).", "HSE06 single point in our DFT code, 5 runs (160 atoms): 212 to 400 s each on 60 vCPUs (AMD EPYC, Intel Xeon).", "HSE06 single point in our DFT code, 5 runs (160 atoms): 147 to 214 s each on 32 vCPUs (AMD EPYC).", "HSE06 single point in our DFT code, 2 runs (2 to 8 atoms): 15 to 19 s each on 16 vCPUs (AMD EPYC).", "r²SCAN band edges of a bulk crystal in our DFT code, 4 runs (2 to 8 atoms): 4 to 16 s each on 16 vCPUs (AMD EPYC).", "HSE06 band edges of a bulk crystal in our DFT code, 2 runs (2 to 8 atoms): 6 to 23 s each on 16 vCPUs (AMD EPYC)."]}